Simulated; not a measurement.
{"formula": "KNiIO6", "space_group": "P312", "property": "Bader charges", "method": {"name": "r²SCAN, with Bader's analysis of the density", "program": "our DFT code", "known_error": "In our tests on over 100 crystals, our DFT code's and VASP's mean charges of an element differed by 0.01 e in the median, and by about 0.3 e at most, in perchlorates, where our DFT code's match a calculation with all the electrons."}, "notes": ["A Bader charge is not an oxidation state: in a salt it's usually smaller, and in an alloy it also counts how the atoms share the space.", "Our own script averages the atoms' charges, and gives any maximum of the density on a bond between two like atoms of a non-metal or metalloid to those atoms.", "The values leave out spin–orbit coupling.", "The remaining notes are on the crystal's structure and ground state.", "The gap in r²SCAN is typically 20 to 30% too narrow, by our tests."], "values": {"mean_charges_e": {"K": 0.9, "Ni": 1.57, "I": 3.58, "O": -1.01}, "mean_basin_volumes_Å3": {"K": 20.5, "Ni": 6.7, "I": 8.7, "O": 14.7}}, "structure": {"cell": {"a": 4.954, "c": 6.076}, "sites": [["K", "1a", 0, 0, 0], ["Ni", "1d", "1/3", "2/3", 0.5], ["I", "1f", "2/3", "1/3", 0.5], ["O", "6l", 0.0028, 0.3769, 0.6733]], "relaxed_in": "r²SCAN", "starting_structure": "a calculated one from the Materials Project"}, "ground_state": {"method": "r²SCAN", "program": "our DFT code", "energy_above_hull_meV_per_atom": 0, "magnetic_order": "none"}, "notes_on_the_results": {"notes": ["The basins leave out 4% of the cell, where the density is under 0.001 electrons per bohr³."]}, "run_times": {"this_property": ["Our DFT code, r²SCAN single point with Bader charges (9 atoms, 294 k-points): 11 s on 4 vCPUs (AMD EPYC)."]}}